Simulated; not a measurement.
{"formula": "Au2Zn8Ga", "space_group": "C2/m", "property": "electric field gradients and quadrupole couplings", "method": {"name": "r²SCAN", "program": "dft", "known_error": "These runs use's own PAW data, which differ from the ground state's."}, "notes": ["The gradients are for atoms at rest. Vzz is the tensor's principal value of largest size. A coupling is the size of eQVzz/h, for the isotope's tabulated quadrupole moment Q (Stone, IAEA, INDC(NDS)-0833, 2021). A site's number counts its element's sites in the structure's order.", "Spin–orbit coupling is left out, which can move the gradients at and beside Au. In our tests it moved some heavy elements' by next to nothing, and Bi's in Bi₂Se₃ by over half."], "caution": "Some of these results are doubtful; see the notes after them.", "values": {"sites": {"Au": {"Vzz_1e21_V_per_m2": -9.88, "asymmetry": 0.39, "Vzz_axis": "along a (towards a neighbouring Zn)", "isotope": "197Au", "quadrupole_coupling_size_MHz": 131, "highest_NQR_line_MHz": 67.0}, "Zn1": {"Vzz_1e21_V_per_m2": 3.2, "asymmetry": 0.94, "isotope": "67Zn", "quadrupole_coupling_size_MHz": 9.45, "highest_NQR_line_MHz": 2.53}, "Zn2": {"Vzz_1e21_V_per_m2": -1.57, "asymmetry": 0.58, "isotope": "67Zn", "quadrupole_coupling_size_MHz": 4.64, "highest_NQR_line_MHz": 1.32}, "Zn3": {"Vzz_1e21_V_per_m2": 3.78, "asymmetry": 0.69, "isotope": "67Zn", "quadrupole_coupling_size_MHz": 11.2, "highest_NQR_line_MHz": 3.11}, "Zn4": {"Vzz_1e21_V_per_m2": -5.3, "asymmetry": 0.47, "isotope": "67Zn", "quadrupole_coupling_size_MHz": 15.6, "highest_NQR_line_MHz": 4.51}, "Ga": {"Vzz_1e21_V_per_m2": -7.89, "asymmetry": 0.68, "isotope": "69Ga", "quadrupole_coupling_size_MHz": 32.6, "highest_NQR_line_MHz": 17.5}}}, "structure": {"cell": {"a": 13.63, "b": 3.838, "c": 6.542, "beta": 100.54}, "sites": [["Au", "4i", 0.2747, 0, 0.3324], ["Zn", "4i", 0.0941, 0, 0.4752], ["Zn", "4i", 0.1785, 0, 0.9244], ["Zn", "4i", 0.3606, 0, 0.7853], ["Zn", "4i", 0.4615, 0, 0.2762], ["Ga", "2a", 0, 0, 0]], "relaxed_in": "r²SCAN", "starting_structure": "a calculated one from the Alexandria database"}, "ground_state": {"method": "r²SCAN", "program": "dft", "energy_above_hull_meV_per_atom": 65, "magnetic_order": "none"}, "notes_on_the_results": {"notes": ["At Au, a coarser mesh of k-points changes the gradient by 5%.", "By Löwdin's projections in the DFT code, Au's d orbitals hold 9.76 electrons, and dxy + dx²−y² − (dxz + dyz)/2 − dz² is +0.01, with z along the axis of Vzz. These counts move charge from anions to cations, so they compare only between sites with like neighbours, and to about 0.03 electron. A positive imbalance makes Vzz more positive, but uneven p orbitals, which aren't counted, often outweigh it.", "The gradient at Au is less sure than the known error says. Those of linear gold(I) were 11 to 38% too small, and those of square-planar gold(III) up to 1.9 mm/s off, most of all where the measured one is near zero.", "At Zn1, Zn2, Zn3, Zn4 and Ga, a coarser mesh of k-points may change the gradient by up to a quarter, or by 0.04 × 10²¹ V/m² where it is small.", "Where the asymmetry is near 1, Vzz's sign and axis say little."]}, "run_times": {"this_property": ["r²SCAN single point with electric field gradients (11 atoms, 1,152 k-points): 2.0 min on 4 vCPUs (Intel Xeon).", "r²SCAN single point with electric field gradients on a coarser k-mesh as a check (11 atoms, 600 k-points): 61 s on 4 vCPUs (Intel Xeon).", "r²SCAN single point (11 atoms, 600 k-points): 21 s on 16 vCPUs (AMD EPYC).", "Together these used 18 vCPU-minutes."]}}